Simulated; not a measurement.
{"formula": "EuTiO3", "space_group": "Pm-3m", "property": "relaxed structure and ground state", "method": {"name": "PBE0", "program": "our DFT code", "in_general": "The crystal is relaxed with density functional theory in our DFT code, a plane-wave PAW code, using PBE0, a hybrid functional with a quarter of exact exchange, with spin. DFT starts from a learned potential's guess (PET-MAD or PET-OMat) where that lies near the starting structure, and from the starting structure too where the guess goes far. A few collinear magnetic orders are tried wherever a moment survives, and the relaxation keeps the starting symmetry unless such an order lowers it. All this is at 0 K, for perfectly ordered crystals, without zero-point energy, spin–orbit coupling, a Hubbard U or long-range dispersion forces. Here r²SCAN relaxes each crystal first and searches its magnetic orders. PBE0 then relaxes it again on a coarser k-mesh, and its energy is corrected to the usual mesh by the change that r²SCAN shows between the two. In HSE06, where we tested it, that leaves an error of about 2 meV per atom in an insulator, and up to 20 in a metal. Where both functionals give a crystal no moments and a gap of over 0.15 eV, and r²SCAN shows that the coarser mesh displaces its structure, that is corrected in the same way.", "caveats": ["With divalent europium a hybrid's gap can depend on the code. In HSE06, on the same structures of 18 such crystals, VASP's gap was 6 to about 75% narrower than that of our DFT code, with a median of 13%. The difference was mostly about 0.2 eV, so it matters most in narrow gaps. Our DFT code is probably nearer to HSE06's own result, since its all-electron and PAW gaps agreed within 3% in three such crystals, though no independent code has confirmed that."]}, "notes": ["Eu's 4f electrons are in the valence. Functionals often place such levels poorly, and we haven't tested PBE0 on them."], "caution": "Some of these results are doubtful; see the notes after them.", "structure": {"cell": {"a": 3.895}, "sites": [["Eu", "1a", 0, 0, 0], ["Ti", "1b", 0.5, 0.5, 0.5], ["O", "3c", 0, 0.5, 0.5]], "relaxed_in": "PBE0", "starting_structure": "a measured one from the Crystallography Open Database", "before_relaxation": {"space_group": "Pm-3m", "cell": {"a": 3.905}, "sites": [["Eu", "1a", 0, 0, 0], ["Ti", "1b", 0.5, 0.5, 0.5], ["O", "3c", 0, 0.5, 0.5]]}}, "values": {"volume_Å3_per_atom": 11.81, "density_g_per_cm3": 6.97, "band_gap_eV": 1.32, "least_direct_gap_eV": 1.32, "magnetic_order": "antiferromagnetic", "net_spin_moment_μB_per_formula_unit": 0.0, "largest_atomic_spin_moment_μB": 6.82}, "measured": ["Measured at an unlisted temperature: a = 3.905 Å (Brous et al., Acta Crystallographica 6, 67, 1953; COD 2310755). The relaxed volume is 0.8% smaller."], "notes_on_the_results": {"notes": ["Relaxed EuTiO₃: space group Pm-3m, 5 atoms in the primitive cell, 11.81 Å³ per atom, 6.97 g/cm³", "Neighbours: Eu has 12 O at 2.75 Å [EuO₁₂ cuboctahedron]. Ti has 6 O at 1.95 Å [TiO₆ octahedron]. O has 2 Ti at 1.95 Å (180° apart) and 4 Eu at 2.75 Å. The shortest Eu–Ti distance is 3.37 Å, Eu–Eu 3.89 Å and Ti–Ti 3.89 Å.", "Formation energy: −3.271 eV per atom, from distorted bcc Eu (space group Cmme, antiferromagnetic in the lowest state that our search found in PBE0), ω-Ti (space group P6/mmm; PBE0 puts this form 12 meV per atom lower than hcp Ti) and O₂ molecules.", "Magnetism: antiferromagnetic, with no net moment. Spins are opposed in all of the Eu–Eu pairs at 3.89 Å and in none at 5.51 Å. The spins form alternating (111) layers, 2.2 Å apart. The pairs that O bridges at over 140° are Eu–O–Eu at 5.51 Å (180°), all parallel. The moments within atomic spheres, whose radii are about 0.4 of each atom's shortest bond and so grow with it, are Eu ±6.82 μB. r²SCAN searched the magnetic orders from 16 collinear starts, and its best with opposed spins was then relaxed in PBE0, as were parallel spins. In PBE0 it lies 0.5 meV per Eu below them, which is too little to rank them. In r²SCAN itself, the best order with opposed spins lies 3.8 meV per Eu below parallel spins.", "PBE0 began from r²SCAN's result, and ran on a coarser k-mesh. r²SCAN makes this crystal a metal, unlike PBE0, so it can't correct the energy for that mesh, which may leave it off by a few meV per atom.", "r²SCAN had relaxed the crystal to 11.86 Å³ per atom.", "Band gap (PBE0): 1.32 eV, direct. That is in the zone of the magnetic cell, which is twice as large as the crystal's primitive cell and folds its bands. On this structure r²SCAN has no gap."]}, "run_times": {"this_calculation": ["Our DFT code, r²SCAN single point, 30 runs (spin-polarised): from 4 s (5 atoms, 256 k-points, light settings) to 23 s (20 atoms, 108 k-points, light settings) on 4 vCPUs, summing to 4.6 min.", "Our DFT code, r²SCAN relaxation (5 atoms, 686 k-points, spin-polarised, 5 steps): 9 s on 4 vCPUs (Intel Xeon).", "Our DFT code, r²SCAN+U single point, 9 runs (spin-polarised): from 3 s (5 atoms, 128 k-points) to 16 s (20 atoms, 64 k-points, light settings) on 4 vCPUs, summing to 73 s.", "Our DFT code, r²SCAN+U single point (20 atoms, 216 k-points, spin-polarised): 13 s on 16 vCPUs (AMD EPYC).", "Our DFT code, PBE0 single point, 3 runs (spin-polarised): from 12 s (5 atoms, 256 k-points) to 46 s (10 atoms, 128 k-points) on 16 vCPUs (AMD EPYC), summing to 84 s.", "Our DFT code, PBEsol+U single point, 2 runs (spin-polarised): 3 s (10 atoms, 3×3×3 k-mesh) and 3 s (5 atoms, 54 k-points) on 4 vCPUs (Intel Xeon).", "Our DFT code, PBE0 single point, 2 runs (spin-polarised): 44 s (5 atoms, 256 k-points) and 75 s (10 atoms, 128 k-points) on 16 vCPUs.", "Our DFT code, PBE0 relaxation, 2 runs (spin-polarised, 4 steps): 36 s (5 atoms, 256 k-points) and 87 s (10 atoms, 128 k-points) on 16 vCPUs (AMD EPYC).", "Our DFT code, r²SCAN single point with band energies, 2 runs (10 atoms, 9×9×9 k-mesh, spin-polarised): 6 s (bands at 72 k-points) and 10 s (bands at 232 k-points) on 16 vCPUs (AMD EPYC).", "Our DFT code, r²SCAN single point with band energies (10 atoms, 9×9×9 k-mesh, bands at 12 k-points, spin-polarised): 30 s on 4 vCPUs (Intel Xeon).", "Our DFT code, PBE0 single point with band energies (10 atoms, 5×5×5 k-mesh, bands at 1 k-point, spin-polarised): 36 s on 16 vCPUs (AMD EPYC).", "Together these used 2.2 vCPU-hours."]}}